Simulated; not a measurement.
{"property": "XPS core-level shifts at a defect", "host": "bulk 2H-WS₂", "formula": "WS2", "space_group": "P6_3/mmc", "defect": "Ta on a site of W next to an interstitial H", "symbol": "Ta_W–H_i(0)", "charge": 0, "series": ["Core-level shifts of Ta in bulk 2H-WS₂", "Core-level shifts of the host's atoms around a guest on a site of W next to an interstitial H in bulk 2H-WS₂"], "method": "Every value is calculated by DFT, and not measured, in the plane-wave PAW program VASP 6.6.1. The cell has 120 sites, on the measured lattice (Schutte et al., Journal of Solid State Chemistry, 1987, doi:10.1016/0022-4596(87)90057-0), with one mean-value k-point, a cutoff of 320 eV and the PAW files H, S_GW, Ta_pv and W_sv. The start is the lowest state of this charge in an earlier search of many sites, shapes and spins, in r²SCAN and HSE06. Its relaxation is in the meta-GGA r²SCAN, as a closed shell. That state's bonds, charges and core levels are used to choose at most three atoms, within 5.5 Å of the defect. On that structure, r²SCAN, the screened hybrid HSE06 and the GGA PBEsol give each one's binding energy as the difference of two total energies (ΔSCF), without and with a whole core hole. Its electron leaves the cell, the valence electrons relax, and the atoms and the other core electrons are held. The hole has no spin, and there is no spin–orbit coupling. Such an energy holds a constant of the PAW file, so only its shift is given, from a reference in the same supercell. Our own code aligns each cell with the perfect one by its far atoms' core levels, and takes out the potential of a charged defect's images, as Kumagai and Oba's point charges (Phys. Rev. B 89, 195205) in the crystal's calculated static permittivity. Bader charges are from critic2, with the smooth valence density summed in the whole density's basins, so they can differ from all-electron ones. The warm-ups start from neutral atoms' density, which in a charged cell draws a harmless warning from VASP's mixer (BRMIX).", "definitions": "A positive shift is to a higher binding energy. It's that between two peaks of one sample, with one Fermi level, in the limit of few defects. A defect that moves the Fermi level also moves all the peaks together, which isn't counted. A charged defect's own potential is counted, with no screening by free carriers or by a nearby defect of the other sign. The initial-state part is from the Kohn–Sham core level in the ground state, and the screening part is the rest, which is negative where the electrons screen the hole better than at the reference. The final state is the one that an SCF with a closed shell reached, and there are no satellites, widths or intensities. Few atoms lie beside a dilute defect, so a shift doesn't show that its peak could be seen. A small v is a vacancy.", "lab_check": "This method missed its lab check, whose mark was a mean miss of 25%. On 36 shifts of a host's atom with one or two known bonds changed, r²SCAN's mean miss was 0.63 eV, or 56% of the measured shifts' mean size (59% in HSE06 and 52% in PBEsol). Of the 34 that were measured at 0.3 eV or more, it gave 33 the right sign and 1 almost no shift, but it gave the smaller shift of Si–H in silicon the wrong sign. All are lines of O, C, Si, Ge or As, so no metal's line was checked, and none was measured at a lone defect in a bulk crystal. They are of the same bond at a surface, at an interface or in a film, where its strain, screening and charge differ. Our shift was too large in 13 of the 14 where our defect was charged (mostly O–H), and too small in 15 of the 22 where it was neutral. On 6 shifts between two forms of a guest, mostly in heavily doped or implanted samples, r²SCAN's mean miss was 2.55 eV (89%), with every sign right. Most of that miss is from two shifts in SiO₂ between forms of opposite charge, which it made about 2.5 times too large.", "known_error": "In our tests in r²SCAN, a cell about twice as large moved 35 shifts at 16 charged defects by a mean 0.02 eV (1.5% of their mean size) and at most 0.08, and 12 shifts at 6 neutral ones by a mean 0.04 eV (6%) and at most 0.15, at a deep defect in silicon. A cutoff of 600 eV with harder PAW files for the light elements moved 20 shifts by a mean 0.01 eV (0.7%). Like atoms' core levels in the perfect cells differ by up to 0.04 eV, and mostly by under 0.01, so a shift of under 0.1 eV means little. Searching 61 defects again, with three times the random moves, found a lower state at 7 of their 183 stable charges (4%).", "notes": ["H has no core level.", "In our test on one pair of gas molecules, the frozen core of this PAW file for Ta made the Ta 4f shift 16% larger than all-electron ΔSCF's in PySCF.", "In our tests on a few gas molecules, the frozen core of this PAW file for S made S 2p shifts about 6% larger than all-electron ΔSCF's in PySCF."], "lines": [{"line": "Ta 4f", "atom": "Ta2", "which": "the defect's own Ta", "neighbours_in_r²SCAN": "1 H at 1.91 Å and 6 S at 2.42 to 2.47 Å", "Bader_charge_in_r²SCAN_e": 1.76, "against": "the line of Ta_W(-1) in the same crystal", "shift_eV": {"r²SCAN": 0.8, "HSE06": 0.82, "PBEsol": 0.76}, "agreement_between_methods": "The three methods agree on the sign. They span 0.06 eV, or 8% of their mean size.", "parts_in_r²SCAN_eV": {"initial_state": 0.76, "screening": 0.04}, "alignment_and_images_included_in_r²SCAN_eV": 0.31, "reference_sites_in_r²SCAN": [{"neighbours": "6 S at 2.44 Å", "Bader_charge_e": 1.71}]}, {"line": "S 2p", "atom": "S7", "which": "the S whose bonds the defect changes most, or one of several such, which is on or near a site of its own, 2.4 Å from the nearest part of the defect", "neighbours_in_r²SCAN": "2 W at 2.41 Å and 1 Ta at 2.42 Å", "Bader_charge_in_r²SCAN_e": -0.74, "against": "the line of S in the perfect crystal", "shift_eV": {"r²SCAN": -0.25, "HSE06": -0.26, "PBEsol": -0.24}, "agreement_between_methods": "The three methods agree on the sign. They span 0.02 eV, or 8% of their mean size.", "parts_in_r²SCAN_eV": {"initial_state": -0.28, "screening": 0.03}, "alignment_and_images_included_in_r²SCAN_eV": -0.02, "reference_sites_in_r²SCAN": [{"neighbours": "3 W at 2.40 Å", "Bader_charge_e": -0.68}]}, {"line": "W 4f", "atom": "W4", "which": "the W whose bonds the defect changes most, or one of several such, which is on or near a site of its own, 1.8 Å from the nearest part of the defect", "neighbours_in_r²SCAN": "1 H at 1.83 Å and 6 S at 2.39 to 2.44 Å", "Bader_charge_in_r²SCAN_e": 1.44, "against": "the line of W in the perfect crystal", "shift_eV": {"r²SCAN": 0.36, "HSE06": 0.37, "PBEsol": 0.32}, "agreement_between_methods": "The three methods agree on the sign. They span 0.05 eV, or 14% of their mean size.", "parts_in_r²SCAN_eV": {"initial_state": 0.34, "screening": 0.02}, "alignment_and_images_included_in_r²SCAN_eV": -0.02, "reference_sites_in_r²SCAN": [{"neighbours": "6 S at 2.40 Å", "Bader_charge_e": 1.36}]}], "structure_in_r²SCAN": {"shape": "One H lies between the sites, with 2 W at 1.83 Å and 1 Ta at 1.91 Å. One Ta lies on a 6-fold site of W, with 1 H at 1.91 Å and 6 S at 2.42 to 2.47 Å. Those two atoms are 1.91 Å apart.", "largest_force_eV_per_Å": 0.01, "triplet_above_the_closed_shell_at_this_structure_and_k_point_eV": 1.36, "nearest_and_most_shifted_atoms": {"columns": "atom, x, y and z (Å from the defect's middle), Bader charge (e), and initial-state shift (eV; S 2p, Ta 4f and W 4f) from its own site in the perfect crystal, or for one of the defect's own atoms from its reference", "rows": ["H1 0.000 0.954 0.002 -0.36 –", "Ta2 0.000 -0.954 -0.001 +1.76 +0.76", "W3 -1.607 1.836 -0.002 +1.44 +0.33", "W4 1.608 1.838 -0.002 +1.44 +0.34", "S5 0.001 2.765 1.580 -0.65 +0.14", "S6 0.001 2.764 -1.583 -0.65 +0.14", "S7 0.000 -2.781 1.587 -0.74 -0.28", "S8 -0.001 -2.780 -1.591 -0.74 -0.27", "S9 1.628 0.002 1.590 -0.71 -0.18", "S10 -1.627 0.000 1.590 -0.71 -0.18", "S11 -1.627 0.000 -1.593 -0.71 -0.18", "S12 1.627 0.002 -1.593 -0.71 -0.18", "W13 1.586 -3.658 -0.002 +1.32 -0.12", "W14 -1.586 -3.662 -0.002 +1.32 -0.13", "W15 3.177 -0.924 -0.002 +1.34 -0.06", "W16 -3.177 -0.927 -0.002 +1.34 -0.06"]}, "references": {"Ta_W(-1)": "One Ta lies on a 6-fold site of W, with 6 S at 2.44 Å."}, "primitive_cell_Å": ["3.1530 0.0000 0.0000", "-1.5765 2.7306 0.0000", "0.0000 0.0000 12.3230"], "supercell_matrix": [[0, -4, 0], [1, 0, 1], [-5, -3, 0]], "nearest_image_Å": 12.6}, "run_times": ["r²SCAN relaxation in VASP, with core levels and a triplet's single point, 2 runs (120 to 121 atoms): 540 to 648 s each on 16 vCPUs (AMD EPYC).", "r²SCAN relaxation of the perfect cell in VASP, with core levels (120 atoms): 368 s on 16 vCPUs (AMD EPYC).", "r²SCAN single point in VASP, and its Bader charges in critic2, 3 runs (120 to 121 atoms): 146 to 278 s each on 16 vCPUs (AMD EPYC).", "r²SCAN single points without a core hole and with each, in VASP, from a semilocal warm-up, 4 runs (120 to 121 atoms): 343 to 974 s each on 16 vCPUs (AMD EPYC, Intel Xeon).", "HSE06 single point without a core hole, in VASP, from a semilocal warm-up, 3 runs (120 to 121 atoms): 841 to 970 s each on 16 vCPUs (AMD EPYC).", "HSE06 single point with a core hole, in VASP, from a semilocal warm-up, 6 runs (120 to 121 atoms): 870 to 1,323 s each on 16 vCPUs (AMD EPYC, Intel Xeon).", "PBEsol single points without a core hole and with each, in VASP, from a semilocal warm-up, 4 runs (120 to 121 atoms): 160 to 433 s each on 16 vCPUs (AMD EPYC, Intel Xeon).", "PBEsol single point without a core hole, in VASP, from a semilocal warm-up (120 atoms): 90 s on 16 vCPUs (Intel Xeon)."]}